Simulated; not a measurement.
{"material": "amorphous Al₈₀Si₁₂B₈ oxynitride with 27% N", "nominal_atomic_percent": {"Al": 33.69, "B": 3.37, "N": 15.63, "O": 42.26, "Si": 5.05}, "how_its_cells_were_made": "The learned potential PET-MAD-S 1.6 cooled 6 melts of about 101 atoms (starting temperature 3500 to 4000 K) at 96 to 110 K/ps, with its pressure corrected to DFT's, to 45% of their starting temperature, and then to 300 K in a few ps. VASP, in r²SCAN+rVV10 without spin, then relaxed each glass's atoms and volume at 0 K. Springs kept the hot anions from pairing. So fast a quench leaves more disorder than a real glass has, and the composition may really crystallise or unmix.", "cell": "Number 6 of 6. One cell's values scatter about the glass's.", "atoms_in_the_cell": {"Al": 35, "B": 3, "N": 16, "O": 43, "Si": 5}, "structure": {"method": "A learned potential's quench, last relaxed in r²SCAN+rVV10 by our DFT code.", "cubic_cell_side_angstrom": 10.371, "positions_angstrom": {"Al": [[0.7, 0.64, 6.36], [0.5, 3.83, 6.07], [4.27, 7.34, 8.47], [1.03, 9.65, 10.28], [3.33, 0.01, 8.33], [9.3, 3.61, 3.02], [4.32, 8.12, 4.23], [6.1, 6.37, 6.1], [7.69, 6.09, 8.63], [4.3, 4.38, 7.69], [2.96, 8.66, 2.06], [2.91, 1.15, 1.09], [5.64, 9.75, 2.12], [1.59, 4.24, 9.06], [3.68, 3.05, 2.73], [9.18, 9.69, 8.88], [9.69, 6.79, 5.17], [6.51, 4.06, 3.85], [3.79, 5.1, 4.85], [0.04, 7.92, 2.26], [9.08, 0.29, 3.74], [5.69, 1.8, 8.21], [5.04, 7.01, 0.96], [7.04, 4.48, 1.02], [4.72, 3.76, 10.28], [1.14, 4.99, 3.2], [0.88, 1.86, 3.39], [7.29, 1.09, 0.21], [9.41, 2.18, 8.42], [1.81, 7.19, 9.88], [9.63, 5.63, 0.6], [1.74, 7.71, 4.7], [1.17, 8.39, 7.54], [6.28, 9.11, 9.27], [7.91, 8.58, 1.42]], "B": [[6.1, 2.14, 2.09], [0.14, 5.71, 8.3], [0.52, 1.8, 0.06]], "N": [[3.89, 1.66, 7.88], [0.51, 3.55, 4.19], [6.7, 0.87, 1.96], [2.61, 9.09, 3.9], [0.54, 6.75, 3.66], [0.66, 5.72, 9.76], [9.52, 0.59, 7.41], [7.95, 10.04, 5.12], [0.26, 8.58, 9.06], [0.98, 4.91, 7.47], [2.71, 1.48, 3.05], [3.65, 3.78, 6.08], [5.4, 2.84, 3.13], [7.79, 4.51, 2.63], [1.47, 8.3, 1.12], [6.13, 8.47, 0.73]], "O": [[4.23, 7.47, 2.52], [5.56, 5.39, 4.68], [5.6, 3.56, 8.67], [6.25, 2.88, 0.77], [8.01, 7.28, 5.23], [0.32, 0.57, 4.63], [1.46, 2.26, 6.54], [6.37, 7.25, 8.72], [8.24, 2.18, 9.63], [9.25, 3.29, 7.08], [8.15, 9.74, 10.34], [3.67, 7.08, 10.2], [9.43, 1.82, 2.87], [4.91, 9.91, 3.82], [5.98, 0.59, 9.48], [7.21, 5.25, 7.04], [9.38, 9.32, 2.6], [9.43, 5.14, 5.56], [0.04, 4.6, 1.83], [7.62, 9.39, 7.87], [2.94, 4.62, 3.28], [3.65, 2.77, 0.93], [2.48, 0.24, 9.9], [3.33, 4.39, 9.21], [6.87, 1.42, 6.99], [0.56, 2.75, 9.4], [8.09, 5.18, 10.13], [3.24, 6.8, 5.01], [1.92, 9.96, 7.17], [5.73, 8.02, 5.38], [9.12, 7.2, 1.27], [4.58, 9.09, 8.37], [0.52, 7.87, 5.99], [6.96, 8.54, 3.08], [2.47, 7.43, 8.16], [10.27, 0.62, 10.15], [9.32, 6.34, 8.02], [3.44, 0.94, 5.47], [4.7, 6.07, 7.24], [7.5, 3.41, 5.14], [1.19, 1.9, 1.23], [3.91, 10.05, 1.5], [5.44, 5.27, 0.74]], "Si": [[3.41, 0.27, 4.03], [3.18, 2.21, 6.46], [7.19, 8.6, 4.68], [8.24, 4.25, 6.23], [7.91, 0.23, 6.74]]}}, "density": {"method": "The volume that VASP's r²SCAN+rVV10 gave after the learned potential's quench.", "known_error": "It was 4% from the measured density (root mean square) in 45 oxide glasses and dense films.", "g_per_cm3": 3.02}, "thermal_conductivity": {"method": "Calculated by the harmonic theory of Allen and Feldman, in r²SCAN+rVV10 without spin, by our plane-wave PAW DFT code. That relaxed the cell's atoms again at its volume, to 0.003 eV/Å, and found its force constants by perturbation theory, at 500 eV and Γ. They were interpolated to 4×4×4 wavevectors, with the long-ranged forces of the Born charges. A mode's diffusivity sums its couplings to the others by the heat flux, and we gave that sum's delta function a Gaussian's standard deviation of 1.6 meV, which is four spacings of the lower half of the modes. The modes have Bose–Einstein statistics, and the structure is frozen at every temperature. Anharmonicity, the long free paths of sound waves, any electrons' heat and a film's interfaces are left out.", "known_error": "It usually reads low, and it failed its check on films. For about 55 bulk oxide glasses at room temperature, it gave a median 0.8 of the measured value, and 0.65 to 1.1 for eight in ten. About a quarter of those were measured as diffusivities, which we multiplied by our own heat capacities. For 19 oxide and nitride films the median was 0.8 too, but that range was 0.5 to 1.6, and it predicted the changes between one laboratory's films no better than assuming none. In–Zn and In–Ga–Zn oxides read 0.45 to 0.75, and no oxide of Hf or Zr could be checked. Other temperatures are nearly unchecked, and the cold values can be much lower still, as Si₃N₄'s was at 100 K.", "cautions": ["Some of these results are doubtful; see the notes after them."], "at_300_k_w_per_m_k": 1.38, "along_x_y_and_z_at_300_k_w_per_m_k": [1.45, 1.37, 1.31], "by_temperature_w_per_m_k": {"100 K": 0.531, "150 K": 0.837, "200 K": 1.07, "250 K": 1.25, "300 K": 1.38, "400 K": 1.54, "500 K": 1.64, "600 K": 1.7}, "notes_on_the_results": {"cautions": ["In this cell, halving or doubling the Gaussian changes the value at 100 K by 12%."]}}, "dielectric_response": {"method": "Perturbation theory in r²SCAN+rVV10 by our DFT code, on a shifted 2×2×2 mesh, with the ions' part from the harmonic modes at Γ. One soft mode can dominate that part in a cell.", "known_error": "These weren't themselves checked against measurements. In 356 oxide cells both constants were a median 2% above those of a method in VASP, whose static constant erred by about 25% against measured oxides. That one was 1.6 to 1.8 times too high for five of nine films with much La or Zr, and only 0.4 to 0.6 of the four highest measured constants, those of Nb₂O₅, SrTa₂O₆, LaLuO₃ and a bismuth borate.", "electronic_dielectric_constant": 3.12, "static_dielectric_constant": 8.01, "mean_born_charges_e": {"Al": 2.71, "B": 2.03, "N": -2.17, "O": -1.91, "Si": 3.18}}, "run_times": ["r²SCAN+rVV10 relaxation, perturbation theory with a field and Allen–Feldman sums in our DFT code (102 atoms): 366 s on 16 vCPUs (AMD EPYC)."]}